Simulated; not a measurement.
{"film": "amorphous InGaZnO₄ of low density (5.53 g/cm³)", "defect": "one added F", "series": "Added F atoms in amorphous InGaZnO₄ of low density (5.53 g/cm³), from site to site", "method": "Plane-wave PAW DFT in our DFT code, at the one k-point (¼, ¼, ¼) and at the film's own fixed lattice. r²SCAN found the structures, with the middle of a smooth cutoff at 330 eV in the searches and then at 540 eV. HSE06, DD-PBE0 and HISS are single points at those structures, at 510 eV. DD-PBE0 has 1/ε∞ = 0.292 of exact exchange, by the film's calculated ε∞, and HISS is a double range-separated hybrid. An even number of electrons was relaxed without spin, and then tested for a lower magnetic state in r²SCAN, but not in the hybrids. \"HSE06, relaxed\" is no single point, but has each structure converged again in HSE06. At each charge DFT relaxed starting structures about the site. Where a first round of those gave a form of the wanted sort, with an even number of electrons, a learned potential proposed more. The lowest form of that sort was taken, which needn't be the lowest in the cell. Where hops were searched, it then settled, step by step, into any lower minimum that it reaches with its charge kept, either over less than 0.2 eV or, if that minimum is no hop away, by a way no higher than its lowest hop. The film wasn't annealed about it. Only the ion F⁻ was searched, between the film's atoms or in the place of an O that it pushes out. The first starts lay within about 3.5 Å of the chosen O, and were followed wherever they relaxed to. A formation energy has the Fermi level at the same method's conduction edge, counts F from ½F₂ at rest, and has Kumagai and Oba's correction for a charge's images. The edges are from a 2×2×2 mesh through Γ. Electrons that spread over more than a quarter of the atoms are the band's, and give no value. Atoms' charges and spins, lengths and harmonic wavenumbers are r²SCAN's, the last with all but the defect's own atoms held. A free energy adds the ideal gases, those atoms' modes and an O₂'s spin states, less the chosen O's three modes for each O of the film that those atoms include or replace, and no other change in the film's vibrations or edges. To see whether the glass itself had relaxed, each of r²SCAN's forms was undone and relaxed, which can miss a gain. A form one hop away wasn't, and may include one. It's the end of a hop that was recorded, and others may end lower. In, Ga and Zn count as bonded to O, F or N within 2.65, 2.35 and 2.5 Å, and to Cl within 0.35 more. Two anions are bonded within 2.1 Å, or 2.3 with Cl. A metal's count of O leaves out an added O₂. Its bond to O is broken or made if it passes that length by 0.15 Å on both sides. Coordinates are in Å from the middle of the defect's anions, or from the O that has most of a lone hole, as are a form's distances to the chosen site and to other forms. The film's change leaves out any atom that is added or taken out, with its bonds.", "film's_making": "The film is modelled by 8 cubic, periodic and stoichiometric cells of 168 atoms, with no surface and no hydrogen of their own. A learned potential cooled each from a melt, at 10 K/ps from 1,900 to 700 K, in a swollen box that it then released, which left it less dense, with wider voids. r²SCAN relaxed the cells to zero pressure, though a cube keeps a shear stress of about 1 GPa, and aged them: it put a vacancy (neutral, and +2) or a proton at each O, or a hydride beside each metal atom, relaxed, undid that and relaxed again, and kept any form that was over 0.04 eV lower with no O–O or metal–metal bond. A wider search can still find lower ones. A sputtered or ALD film isn't made so, and its structure may differ.", "known_errors": "At 30 sites of ten such defects in three compositions, r²SCAN's search was repeated with up to twice the starts and other random shakes. Of their 55 forms, 51 kept their energy within 0.05 eV. The other four differed by 0.3 to 0.5 eV (20 to 35% of r²SCAN's mean gap), two each way, so a search can miss a lower form. In cells four times as large, relaxed again in r²SCAN at the lower cutoff and with no new search, 55 formation energies moved by 0.13 eV, and 39 levels by 0.12 (root mean squares; both about 9% of that gap). Those of charged added O, of two holes and of two trapped electrons moved by up to 0.5. At the same structures, 16 r²SCAN levels differed in VASP by 0.04 eV, and 47 formation energies by 0.08 (root mean squares; 3 and 6% of that gap).", "lab_check": "No energy or level of this defect in an amorphous film was compared with a measurement, so those and their trends with composition are unchecked. In crystals, the enthalpies of making ZnF₂ and GaF₃ from their metals' oxides and F₂, with O₂ given off, were compared with measured ones, at 298 K and with r²SCAN's harmonic modes. HSE06's were 2.5% off (0.05 eV for each F; a root mean square), within our bar of 0.2 eV, r²SCAN's and DD-PBE0's 3%, and HISS's 6%. HSE06's gap of amorphous InGaZnO₄ is 21% under measured ones, and DD-PBE0's and HISS's are 8 to 9% over.", "cell": {"atoms": "In24 Ga24 Zn24 O96", "side_Å": 13.19, "film's_density_g/cm³": 5.53}, "site": "cell 8, site 127, an O that was chosen at random, apart from its cell's others", "cell's_gap_eV": {"r²SCAN": 1.25, "HSE06": 2.37, "DD-PBE0": 3.49, "HISS": 3.29, "HSE06, relaxed": 2.42}, "calculated_static_permittivity_in_the_correction": 11.0, "charges": [{"charge": "−1", "starting_structures": "54", "it_is": "a fluoride ion", "its_anions": [{"atom": "F", "its_metals_(and_how_many_O_each_has)": "Zn at 1.96 Å (4 O), Zn at 2.09 Å (3 O), Zn at 2.18 Å (3 O)", "Bader_charge_e": -0.8}], "from_the_chosen_site_Å": 5.61, "film's_change": {"furthest_move": "In by 1.10 Å", "move_over_0.5_Å": "1 In, 2 Zn and 1 O", "bonds_broken": "2 In–O and 1 Zn–O", "bonds_made": "1 In–O and 1 Zn–O"}, "atoms_within_3.5_Å_xyz": "F 0.00 0.00 0.00; Zn 0.83 -0.73 1.62; Zn -1.15 -1.09 -1.36; Zn 0.35 1.15 -1.81; O -0.17 -0.35 -2.92; O -0.74 -2.76 -0.77; O 0.01 2.82 -1.02; O 2.49 0.29 1.68; O -2.73 -0.01 -1.39; O -0.65 -0.44 2.98; O 2.28 0.78 -2.06; O 2.38 -2.28 0.60", "its_own_atoms'_wavenumbers_cm⁻¹": [391, 246, 147], "formation_energy_eV": {"r²SCAN": -3.55, "HSE06": -3.64, "DD-PBE0": -4.17, "HISS": -4.36, "HSE06, relaxed": -3.67}, "of_which_the_images'_correction_in_r²SCAN_eV": 0.11, "to_add_for_a_free_energy_eV": {"against": "1 bar of F₂", "100 °C": 0.31}}], "notes": ["At charge −1, the film doesn't go back once the defect is undone, but in r²SCAN stays 0.14 eV over where it began."], "note_on_the_runs": "A run of rough relaxations has up to four, with the time of all and the steps of the longest.", "run_times": ["rough r²SCAN relaxations of a search, in our DFT code, 16 runs (168 to 169 atoms): 100 to 1,784 s each on 4 vCPUs (AMD EPYC, Intel Xeon).", "relaxations with a learned potential, and not DFT (169 atoms): 9 s on one shared H100.", "r²SCAN relaxation and single point, in our DFT code, 3 runs (168 to 169 atoms): 220 to 446 s each on 8 vCPUs (AMD EPYC, Intel Xeon).", "single points in HSE06, DD-PBE0, HISS, with the search for lower states, in our DFT code (169 atoms): 56 s on one H100.", "HSE06 relaxation and single point, in our DFT code (169 atoms): 29 s on one H100.", "r²SCAN force constants by finite differences, in our DFT code, 2 runs (168 to 169 atoms): 270 to 408 s each on 8 vCPUs (AMD EPYC, Intel Xeon).", "the molecule F₂ in each method, with its modes, in our DFT code (2 atoms): 455 s on 8 vCPUs (Intel Xeon).", "rough r²SCAN relaxations of a search, in our DFT code (168 atoms): 42 s on 8 vCPUs (AMD EPYC).", "single points in HSE06, DD-PBE0, HISS, with the search for lower states, in our DFT code (168 atoms): 68 s on one H200.", "HSE06 relaxation and single point, in our DFT code (168 atoms): 33 s on one H200.", "single points in r²SCAN, HSE06, DD-PBE0, HISS, with the search for lower states, in our DFT code (168 atoms): 132 s on one H200.", "single points in HSE06, with the search for lower states, in our DFT code (168 atoms): 52 s on one H200."]}